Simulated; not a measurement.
{"formula": "SrOs2F11", "space_group": "I4/mcm", "property": "electric field gradients and quadrupole couplings", "method": {"name": "r²SCAN", "program": "dft", "known_error": "These runs use the DFT code's usual PAW data, as the ground state did."}, "notes": ["The gradients are for atoms at rest. Vzz is the tensor's principal value of largest size. A coupling is the size of eQVzz/h, for the isotope's tabulated quadrupole moment Q (Stone, IAEA, INDC(NDS)-0833, 2021). A site's number counts its element's sites in the structure's order.", "Spin–orbit coupling is left out, which can move the gradients at and beside Os. In our tests it moved some heavy elements' by next to nothing, and Bi's in Bi₂Se₃ by over half.", "We haven't compared a gradient at Os with measurement, so the known error doesn't cover it.", "The gradients are those of the magnetic state, whose order, uneven filling of the orbitals or slight distortion can give a site a gradient or an asymmetry that the structure's symmetry forbids. Where it makes a site's atoms differ, the largest is given. An NQR line leaves out the hyperfine field of that order, which would split it.", "The gradient at Os depends on how its open d shell is filled, which spin–orbit coupling, left out here, can change. In our tests on four salts of Fe with nearly degenerate d orbitals, the splittings were mostly 1.6 to 3 times too large.", "The remaining notes are on the crystal's structure and ground state.", "The magnetic orders were compared without spin–orbit coupling, which is strong on Os, and can change which is lowest.", "r²SCAN can choose the wrong magnetic order, or give one to a crystal that really has none."], "caution": "Some of these results are doubtful; see the notes after them.", "structure": {"cell": {"a": 8.989, "c": 10.792}, "sites": [["Sr", "4a", 0, 0, 0.25], ["Os", "8h", 0.1585, 0.6585, 0], ["F", "4d", 0, 0.5, 0], ["F", "8h", 0.304, 0.804, 0], ["F", "32m", 0.0573, 0.2326, 0.3731]], "relaxed_in": "r²SCAN", "starting_structure": "a guess, made by putting other elements into another crystal's structure, and relaxing or resizing it with learned potentials"}, "values": {"sites": {"Sr": {"Vzz_1e21_V_per_m2": 3.14, "asymmetry": 0.0, "isotope": "87Sr", "quadrupole_coupling_size_MHz": 23.2, "highest_NQR_line_MHz": 3.86}, "Os": {"Vzz_1e21_V_per_m2": -17.7, "asymmetry": 0.96, "Vzz_axis": "at right angles to c", "isotope": "189Os", "quadrupole_coupling_size_MHz": 369, "highest_NQR_line_MHz": 211}, "F1": {"Vzz_1e21_V_per_m2": 18.5, "asymmetry": 0.09}, "F2": {"Vzz_1e21_V_per_m2": 17.9, "asymmetry": 0.22}, "F3": {"Vzz_1e21_V_per_m2": 14.6, "asymmetry": 0.13}}}, "ground_state": {"method": "r²SCAN", "program": "dft", "energy_above_hull_meV_per_atom": 0, "magnetic_order": "ferromagnetic", "kind_of_order_is_decided_in_this_method": false}, "notes_on_the_results": {"notes": ["By Löwdin's projections in the DFT code, Os's d orbitals hold 5.51 electrons, and dxy + dx²−y² − (dxz + dyz)/2 − dz² is −0.19, with z along the axis of Vzz. These counts move charge from anions to cations, so they compare only between sites with like neighbours, and to about 0.03 electron. A positive imbalance makes Vzz more positive, but uneven p orbitals, which aren't counted, often outweigh it.", "Where the asymmetry is near 1, Vzz's sign and axis say little.", "The remaining notes are on the crystal's structure and ground state.", "The magnetic order is undecided, since the lowest states are too close to rank with confidence.", "Without a U, the gap in r²SCAN of a compound with moments on an open d shell can be several times too narrow."]}, "run_times": {"this_property": ["r²SCAN single point with electric field gradients (28 atoms, 108 k-points, spin-polarised): 3.7 min on 4 vCPUs (Intel Xeon).", "r²SCAN single point (28 atoms, 108 k-points, spin-polarised): 24 s on 16 vCPUs (Intel Xeon).", "Together these used 21 vCPU-minutes."]}}